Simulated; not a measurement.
{"material": "amorphous Si₄₆Ge₃₂Al₂₂ oxide", "family": "silicate glasses and oxynitrides", "design": {"base": "Si", "second": "Al", "second_percent": 22, "third": "Ge", "third_percent": 32, "fourth": null, "fourth_percent": 0, "nitrogen": 0}, "nominal_atomic_percent": {"Al": 7.61, "Ge": 11.07, "O": 65.4, "Si": 15.92}, "method": "One cell of this glass, which learned potentials quenched from the melt and DFT then relaxed. One cell's values scatter about the glass's. Springs kept the hot anions from pairing. So fast a quench leaves more disorder than a real glass has, and the composition may really crystallise or unmix. VASP then calculated the cells in r²SCAN+rVV10 at one k-point, without spin. A cell counts as relaxed if no force is over 0.15 eV/Å. A learned potential proposes how the ions follow a strain or a field, and directions in which it slides are pinned. That can leave one cell's modulus a fifth too high. The moduli are Voigt's averages, an upper bound. Neighbours are counted within 1.32 times the cation's usual distance to its three nearest anions, and their means are over the cations. The mean bond length averages each kind of bond's median. The formation energy is from the elements' crystals and molecules, whose runs had their own cutoff and k-meshes, with no correction. The electrons' responses are plain r²SCAN's. The spectrum is of independent electrons on a finer mesh, with the empty bands raised by HSE06's shift. Tauc's line is fitted where α is 30,000 to 200,000 per cm, and no gap is given where it ends well below the cells' lowest transitions. The index is at 633 nm, from ε∞ in a finite field, with that spectrum's dispersion.", "check_against_measurements": {"summary": "Against measurements on dense films and bulk glasses of oxides and oxynitrides, this method's mean error, and its root-mean-square error in a change, were: density 1% low and 5% (45 cases); Young's modulus 18% low and 21% (29 cases); index 1% high and 3% (34 cases); dielectric constant κ 3% low and 37% (76 cases); Tauc gap 13% low and 23% (31 cases, and 1 with no value). Over amorphous materials of all sorts, they were 1% high and 2% for 50 bond lengths, and 1% high and 13% for 53 coordination numbers. No formation energy or thermal conductivity was compared.", "properties": {"density": {"bar": "met", "least_change_taken_as_resolved": "12%"}, "Young's modulus": {"bar": "missed, with an error in a change of 21% (23% among films), against a bar of 11% and 64% for predicting no change", "least_change_taken_as_resolved": "26%"}, "refractive index": {"bar": "missed, with an error in a change of 4.1% among films, against a bar of 3.5% and 19% for predicting no change", "least_change_taken_as_resolved": "7%"}, "dielectric constant κ": {"bar": "missed, with an error in a change of 37% (45% among films), against a bar of 15% and 90% for predicting no change", "least_change_taken_as_resolved": "45%"}, "Tauc gap": {"bar": "missed, with an error in a change of 23%, against a bar of 9% and 39% for predicting no change", "least_change_taken_as_resolved": "26%"}, "mean bond length": {"bar": "missed, with an error in a change of 2.7% among films, against a bar of 2% and 22% for predicting no change", "least_change_taken_as_resolved": "4%"}, "mean coordination number": {"bar": "missed, with an error in a change of 13% (15% among films), against a bar of 10% and 69% for predicting no change", "least_change_taken_as_resolved": "17%"}}}, "atoms_in_the_cell": {"Al": 8, "Ge": 11, "O": 66, "Si": 16}, "density_g_per_cm3": 2.714, "youngs_modulus_gpa": 56.515, "mean_coordination": 4.086, "mean_bond_length_angstrom": 1.695, "formation_energy_ev_per_atom": -2.577, "static_dielectric_constant": 4.715, "refractive_index": 1.52, "tauc_gap_ev": 5.268, "bulk_modulus_gpa": 30.631, "shear_modulus_gpa": 23.696, "electronic_dielectric_constant": 2.279, "hse06_gap_between_levels_at_gamma_ev": 5.473, "failures": [], "structure_from_the_learned_potential": {"cubic_cell_side_angstrom": 11.587, "positions_angstrom": {"Al": [[6.272, 9.858, 6.197], [6.848, 6.451, 8.681], [4.667, 5.296, 7.601], [9.285, 3.919, 4.11], [10.615, 7.463, 11.365], [0.091, 0.888, 7.779], [11.104, 1.281, 2.896], [7.055, 3.321, 5.565]], "Ge": [[9.522, 5.013, 10.195], [2.118, 6.844, 3.94], [8.135, 0.436, 1.603], [5.992, 4.264, 10.556], [3.183, 1.488, 4.702], [0.023, 5.284, 8.548], [9.15, 1.306, 6.484], [2.366, 0.215, 2.001], [3.301, 2.698, 0.385], [11.206, 10.017, 4.455], [8.967, 2.888, 1.011]], "O": [[6.225, 1.914, 5.051], [3.506, 6.551, 7.41], [5.871, 10.883, 4.897], [1.503, 4.427, 8.84], [10.894, 2.795, 3.903], [1.114, 9.961, 5.371], [5.284, 4.755, 2.752], [7.601, 1.808, 0.621], [11.453, 9.123, 2.98], [8.909, 9.277, 8.115], [2.146, 7.76, 2.488], [9.656, 8.843, 11.036], [5.815, 6.648, 4.449], [11.537, 6.239, 7.099], [2.909, 5.317, 3.815], [9.968, 5.228, 5.025], [11.016, 6.207, 10.07], [3.791, 1.221, 6.297], [9.993, 9.462, 5.604], [1.923, 2.905, 10.957], [8.742, 2.734, 5.393], [8.256, 10.387, 1.135], [1.876, 10.187, 1.512], [5.551, 1.811, 8.203], [4.722, 3.268, 11.124], [6.578, 10.486, 7.76], [3.045, 3.826, 1.678], [10.729, 0.024, 3.999], [0.991, 1.253, 2.042], [1.465, 1.767, 4.959], [9.698, 3.584, 11.214], [6.68, 8.11, 8.891], [10.957, 1.953, 6.455], [8.209, 0.146, 5.571], [1.427, 11.458, 7.51], [6.19, 6.215, 6.992], [7.152, 3.203, 9.801], [10.178, 11.5, 7.398], [0.396, 1.969, 9.05], [4.227, 3.783, 6.962], [0.672, 4.182, 5.74], [2.993, 2.235, 8.64], [6.932, 3.774, 7.222], [8.94, 3.88, 2.388], [4.982, 8.46, 6.332], [7.391, 4.57, 4.366], [2.927, 7.791, 5.111], [0.505, 6.594, 4.526], [2.602, 9.072, 7.391], [3.207, 0.164, 3.564], [3.892, 2.907, 3.999], [6.771, 5.266, 0.168], [9.776, 1.324, 1.676], [7.438, 6.335, 2.368], [7.33, 8.464, 5.796], [8.302, 1.67, 7.983], [9.295, 6.226, 0.309], [5.447, 5.383, 9.257], [0.382, 8.042, 0.646], [7.35, 0.567, 3.098], [3.487, 1.022, 0.88], [10.223, 4.253, 8.719], [8.186, 5.828, 9.498], [11.547, 9.313, 7.699], [7.346, 8.001, 0.354], [7.519, 10.142, 10.246]], "Si": [[1.684, 2.857, 9.359], [8.204, 9.327, 11.462], [7.711, 6.474, 0.773], [10.085, 9.817, 7.194], [4.146, 2.259, 7.501], [7.401, 9.531, 8.738], [6.88, 0.506, 4.647], [6.191, 7.375, 5.829], [1.049, 8.811, 1.883], [6.99, 2.572, 8.3], [1.306, 9.954, 6.996], [0.237, 2.721, 5.258], [6.497, 5.574, 3.434], [11.409, 5.591, 5.585], [3.781, 4.202, 3.06], [3.418, 7.929, 6.618]]}}, "structure_relaxed_by_dft": {"cubic_cell_side_angstrom": 11.553, "positions_angstrom": {"Al": [[6.241, 9.838, 6.172], [6.819, 6.434, 8.648], [4.654, 5.266, 7.57], [9.257, 3.905, 4.096], [10.594, 7.429, 11.32], [0.07, 0.889, 7.768], [11.068, 1.28, 2.898], [7.036, 3.314, 5.554]], "Ge": [[9.496, 4.994, 10.144], [2.123, 6.828, 3.927], [8.1, 0.439, 1.59], [5.984, 4.239, 10.528], [3.189, 1.464, 4.699], [0.03, 5.291, 8.509], [9.123, 1.279, 6.44], [2.366, 0.209, 1.994], [3.285, 2.695, 0.386], [11.178, 9.984, 4.448], [8.947, 2.885, 0.998]], "O": [[6.19, 1.915, 5.05], [3.498, 6.524, 7.387], [5.81, 10.852, 4.872], [1.509, 4.428, 8.8], [10.867, 2.793, 3.894], [1.118, 9.945, 5.373], [5.274, 4.732, 2.735], [7.565, 1.82, 0.612], [11.437, 9.094, 2.973], [8.863, 9.239, 8.092], [2.17, 7.742, 2.475], [9.634, 8.809, 10.995], [5.784, 6.638, 4.423], [11.503, 6.266, 7.066], [2.918, 5.3, 3.833], [9.928, 5.219, 5.009], [10.999, 6.195, 10.027], [3.792, 1.184, 6.296], [9.964, 9.4, 5.584], [1.904, 2.923, 10.93], [8.71, 2.708, 5.354], [8.24, 10.351, 1.139], [1.876, 10.157, 1.485], [5.544, 1.811, 8.206], [4.719, 3.237, 11.092], [6.541, 10.468, 7.734], [3.022, 3.831, 1.673], [10.692, 0.031, 4.011], [0.995, 1.258, 2.055], [1.477, 1.769, 4.971], [9.706, 3.571, 11.171], [6.627, 8.089, 8.864], [10.921, 1.947, 6.439], [8.156, 0.121, 5.541], [1.416, 11.431, 7.526], [6.17, 6.194, 6.963], [7.168, 3.193, 9.784], [10.143, 11.449, 7.354], [0.373, 1.983, 9.029], [4.218, 3.754, 6.925], [0.665, 4.185, 5.743], [2.982, 2.23, 8.625], [6.93, 3.767, 7.211], [8.912, 3.881, 2.375], [4.964, 8.443, 6.316], [7.368, 4.561, 4.36], [2.905, 7.786, 5.106], [0.501, 6.576, 4.488], [2.597, 9.048, 7.397], [3.199, 0.135, 3.563], [3.887, 2.879, 3.978], [6.77, 5.235, 0.174], [9.744, 1.318, 1.679], [7.43, 6.321, 2.368], [7.305, 8.453, 5.77], [8.29, 1.65, 7.951], [9.279, 6.204, 0.303], [5.434, 5.354, 9.223], [0.389, 8.004, 0.641], [7.295, 0.58, 3.076], [3.483, 1.018, 0.874], [10.188, 4.253, 8.651], [8.162, 5.826, 9.46], [11.51, 9.273, 7.692], [7.321, 7.974, 0.351], [7.491, 10.119, 10.22]], "Si": [[1.671, 2.86, 9.332], [8.184, 9.298, 11.429], [7.699, 6.452, 0.771], [10.047, 9.766, 7.173], [4.14, 2.238, 7.491], [7.356, 9.508, 8.715], [6.828, 0.504, 4.624], [6.169, 7.358, 5.803], [1.062, 8.781, 1.867], [6.991, 2.56, 8.286], [1.302, 9.931, 7.0], [0.243, 2.719, 5.253], [6.478, 5.558, 3.419], [11.37, 5.593, 5.565], [3.771, 4.184, 3.054], [3.407, 7.91, 6.611]]}}, "run_times": ["melt and quench on the learned potential PET-MAD-S 1.6 (with VASP's single points, to correct its pressure), 6 runs (96 to 101 atoms): 6,565 to 11,265 s each on 4 vCPUs (AMD EPYC).", "r²SCAN+rVV10 relaxation in VASP, 6 runs (96 to 101 atoms): 393 to 718 s each on 16 vCPUs (AMD EPYC, Intel Xeon).", "r²SCAN response to a field in VASP, 4 runs (96 to 101 atoms): 1,812 to 2,351 s each on 16 vCPUs (AMD EPYC).", "r²SCAN+rVV10 force constants in VASP, 4 runs (96 to 101 atoms): 1,128 to 1,766 s each on 16 vCPUs (AMD EPYC, Intel Xeon).", "r²SCAN+rVV10 elastic constants in VASP, 6 runs (96 to 101 atoms): 1,238 to 2,259 s each on 16 vCPUs (AMD EPYC, Intel Xeon).", "HSE06 levels in VASP, 4 runs (96 to 101 atoms): 144 to 275 s each on 16 vCPUs (AMD EPYC).", "r²SCAN optical spectrum in VASP, 4 runs (96 to 101 atoms): 560 to 1,076 s each on 16 vCPUs (AMD EPYC, Intel Xeon).", "r²SCAN response to a field in VASP (again, by damped steps, as the Born charges had missed their sum rule), 3 runs (96 to 101 atoms): 2,351 to 4,087 s each on 16 vCPUs (AMD EPYC)."]}